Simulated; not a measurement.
{"film": "Al3Ta", "face": "Al₃Ta(110)", "precursor": "TaCp(CO)4", "co_reactants": ["Al(CH3)3", "H2"], "abbreviations": {"CpH": "cyclopentadiene, C5H6", "Cp": "cyclopentadienyl, C5H5"}, "about": "A calculated cycle of thermal atomic layer deposition (ALD), in growth on one face of the film itself, so it says nothing of nucleation on another material. Its values are calculated, and use a measurement only where they say so. The precursor and the process may never have been tried, and volatility wasn't calculated. * marks an adsorbed species, (g) a gas and (s) a solid. Formulas show which atoms are joined, and no multiple bonds.", "caveat": "In rev-vdW-DF2's tests of this slab with Cl, CO and an adatom, a finer k-mesh than the energies' moved an energy of adsorption by up to 0.01 eV (0.7%), a wider cell (where the site was the same) by 0.01 eV (0.6%), and more held layers by 0.04 eV (2.3%), where the percentages are of those energies' mean size.", "series": ["Thermal ALD on Al₃Ta(110) with Al(CH3)3 and then H2, in which the metal's precursor changes", "Thermal ALD on Al₃Ta(110) from TaCp(CO)4, in which the co-reactant changes", "Thermal ALD from TaCp(CO)4 and Al(CH3)3 and then H2, in which the film or its face changes"], "conditions": "TaCp(CO)4 at 10 Pa for 2 s, then Al(CH3)3 at 100 Pa for 10 s, then H2 at 100 Pa for 10 s, each followed by 5 s in vacuum. Single Al(CH3)3 units are in equilibrium with larger molecules, which are taken to land as such units with no barrier.", "method": {"slab": "The slab was cut from the crystal at rev-vdW-DF2's lattice (a = 3.846, c = 8.550 Å), and is 8.1 Å thick, with its lowest 57% of atoms held and Al outermost. In rev-vdW-DF2 it had the lowest surface energy of 23 endings of 9 low-index faces that aren't polar, each in its smallest cell, at chemical potentials midway between those of the film's equilibria with its two neighbouring solids.", "dft": "Plane-wave PAW DFT in our DFT code. Each adsorbed fragment and each step was calculated alone on a slab about 11 to 14 Å wide. Learned potentials proposed poses and paths, and rev-vdW-DF2 gave the structures and the adsorbates' harmonic vibrations. r²SCAN+rVV10, optB88-vdW and RPBE are single points on those. optB88-vdW is close kin to rev-vdW-DF2, so their agreement shows little. RPBE has no dispersion, and can leave a molecule unbound on those structures, which acts as a false barrier to its landing, so its kinetics means little for bulky precursors.", "network": "The steps were listed by rule: the loss of each ligand, the scissions of small fragments, chosen transfers of H and of ligands, and the ways to volatile products. A step outside that list may be faster. A metal complex or silane that any of our cycles doses is taken only in the pose in which it lands, even where a step makes it on the face. Some have a form that is lower by 0.2 to about 2 eV, so such a step can be far too slow. A larger ligand breaks down only by the one or two routes that a rough search with the learned potential PET-MAD found easiest, and takes H in one order. That choice matters: for one Ru precursor, adding other cycles' carbon fragments cut the growth 7 to 600 times, and the precursor's own deposition thousands of times. The co-reactant by itself runs on all this cycle's steps, which depend on the precursor's ligands, so its own deposit, and whether growth counts as self-limited, can differ greatly between cycles on one face.", "rates": "Harmonic transition-state theory, on the adsorbates' own modes less a saddle's lowest, with those under 50 cm⁻¹ raised to that, and ideal gases with their full entropy. There's no tunnelling, and equivalent paths count once. Diffusion and a molecule's landing in its adsorbed state are assumed to have no barrier. An atom joins or leaves a solid, with no barrier, as a bare adatom. On a flat face a lone one usually lies well above the solid, so the last ligand may leave more easily at a real step or island. A metal atom can also do so with one of the face's O, as at a kink, and in a further run with one halogen. Either can give etching, which may or may not be real. Where DFT's layers of a compound film's own elements, or of Al or Zn, gather into islands, atoms also pass straight between those and the solids, which can speed etching as well as growth, though a step's values are a lone adatom's. Other atoms first have to leave theirs.", "simulation": "Our own mean-field rate equations, with 15 sites a nm² and nothing fitted to measurements, ran from the clean face for up to 100 cycles. Residues can go on building up for thousands, so even a growth that isn't marked as still changing may later fall, or stop. By-products never return, one with a metal, Si or B but no C or H leaves no faster than its vapour pressure in that functional allows (where it isn't also a reactant, and the calculated solids and 100 Pa of O2 can make it up; RPBE's is often many powers of ten above the others', and can give false etching), and the face keeps its structure. In a cycle, residues stay on top and block the face, and a solid that their chemical potentials favour is only noted. The precursor was also run by itself, on the steps that all its cycles on this face share, and once more with its metal's carbides, nitrides, oxides and phosphides free to grow and one atomic layer of the film within reach. Any carbon of its own can also become graphite, with no barrier, in a third such run, and in no other. In those three its own O, and its N except on a nitride, are crowded as its other fragments are. No other solid has a surface of its own, so the model can miss the growth of an oxide that ends a real window. The cycles ended sooner only where they repeated exactly, or were very slow to integrate. Any others are marked as still changing if their deposit varied by over 5% plus 0.005 atoms a nm² in the last 30, unless they swing. A swing's mean can depend on the time steps. The metal and each calculated compound of the film's two elements can grow, with no barrier to nucleation or to mixing, though a bare metal atom reaches a compound only through its pure solid, and one atomic layer of the earlier film can react in each cycle, or in the whole of a reactant's run by itself. Many windows rest on that depth. Bare foreign adatoms that are under 1e-20 a site name no solid, unless the face also holds islands of them, or bare carbon chains.", "crowding": "A fragment's binding weakens as in DFT's layers of it, or of one with the same two or more atoms other than H, and steeply beyond the densest, which a small cell can make too sharp for a large ligand. Any other, and NH3, is raised by the layer's spreading pressure times its van der Waals footprint, and if it's volatile by at most its binding. Any attraction in DFT's layers is left out, unless single atoms gather into islands. A gas with a calculated vapour pressure counts as volatile above 1e-4 Pa, a sharp switch that can itself start or stop the growth. Only this cycle's own layers lend their curves, so another cycle on this face may crowd the same fragment differently. A molecule that may lie on top of the layer takes almost no room, so one that evaporates slowly can pile up past a layer. A metal complex's saddle is raised as its reactants are, and any other by the mean of its two sides. There are no hydrogen bonds between unlike species, so NH3 and H2O are hindered too much. In 5678 of our rev-vdW-DF2 calculations of a fragment or a saddle in a layer of another, made after this rule was chosen, the mean rise was 0.52 eV, and 0.80 eV by this rule, whose mean error was 0.50 eV (77% of the rises' mean size). 40% of those layers were of O, CO, Cl or F, and 75% on pure metals. A full layer can jam, since a step's products need their whole size in it, which can give a false lack of growth. Growth can be very sensitive to those sizes: making one residue 7% smaller cut one cycle's a hundredfold, and giving fragments that differ only in H their own sizes, in place of one, moved some onsets by over 200 K, in several functionals alike. The model also assumes that H crowds only H, that bare metal atoms crowd only each other, that a co-reactant's own O, N, halogen, Si, B, Al or Zn species crowd only each other (but for O beside a halide or oxide precursor), and that all the rest crowd each other. In DFT's layers those groups do crowd each other. The assumption stands in for a real layer's defects and for reactions on top of it, so the groups' amounts can add up to more than a real face holds. One further run has a single group. Where a layer was calculated in two cells, and its lone fragment binds more strongly in the wider one than in the narrower, that gain is left out, as is any smaller repulsion."}, "checks_against_measurements": ["This model missed our pass mark against published processes (70% of each outcome right, and temperatures within 50 K, better than guessing their median and 75% in order). So did an earlier version, whose cases guided its changes. It ran at its own doses, on flat faces, and is fitted to no case, but wasn't built blind to any. Growth counted, self-limited or not, at any temperature that the paper tried, unless one foreign solid stayed favoured. The figures are rev-vdW-DF2's. Its new cases are too few for a pass. Of 6 processes that grew the metal, it grew it in 3, but all of those are just old cases with one more dose. In 6 that grew an oxide or a nitride, it grew no metal, but nothing else either. For 7 precursors, its temperatures of decomposition were a mean 219 K from the published ones (42% of the absolute temperature; +162 K with its sign), or 120 K (23%; +40 K) if their carbon can become graphite, against 85 K for guessing their median. Many of the published ones are only upper bounds, and one is disputed. On the old cases, which are no test of the changes, it grew the metal in 19 of the 24 that did (RPBE in 4, and rev-vdW-DF2 in 2 if every adsorbate crowds every other), and wrongly in 3 of the 11 that didn't. It was off by 78 K (16%; +58 K) in 18 lowest reported temperatures of growth, against 47 K for guessing, and by 267 K (50%; +255 K) in 8 of decomposition, or 126 K (24%; +37 K) with graphite, against 86 K. Temperatures outside 50 to 650 °C count as those ends, and without graphite 9 of the 15 precursors didn't decompose below 650 °C. Most of the processes that grew the metal burn the ligands of Ru, Rh or Ir, and none confirms the model's growth from a chloride, or of a silicide or an aluminide.", "Against the tabulated enthalpies of 26 whole reactions of 12 precursors (halides, carbonyls and RuO₄), for each molecule of precursor, the mean absolute error was 1.57 eV (47% of the mean size) in rev-vdW-DF2, 1.59 (47%) in r²SCAN+rVV10, 1.94 (57%) in optB88-vdW and 1.76 (52%) in RPBE. Every one was too far uphill in every method, so the methods' spread doesn't show this error. VASP repeated three of them in all but RPBE, and was a further 0.05 to 0.36 eV uphill (2% to 13% of the error). In rev-vdW-DF2, 93 differences between them of over 0.3 eV (5.1 on average) were 15% off, and 95% had the right sign. So rev-vdW-DF2 missed our pass mark (0.5 eV and 15%). For 3 that burn two precursors' ligands, the mean absolute error was 5.53 eV (8.9% of the mean size) in rev-vdW-DF2, 4.46 (7.1%) in r²SCAN+rVV10, 5.67 (9.1%) in optB88-vdW and 4.88 (7.8%) in RPBE. So rev-vdW-DF2 missed our pass mark (the same).", "Against 15 barriers of small molecules on Ru, Rh, Ir and NiAl, derived from measurements (three are those of functionals that match molecular beams, one of them RPBE), the mean absolute error was 0.41 eV (46% of the mean size) in rev-vdW-DF2, 0.50 (55%) in r²SCAN+rVV10, 0.35 (39%) in optB88-vdW and 0.16 (18%) in RPBE. On average rev-vdW-DF2 put the 7 from the gas 0.56 eV (77%) too low, the 5 splittings on the surface 0.29 eV (31%) too low and the 3 recombinations 0.28 eV (22%) too high. In rev-vdW-DF2, 29 differences between them of over 0.2 eV (0.87 on average) were 58% off, and 86% had the right sign. So rev-vdW-DF2 missed our pass mark (0.2 eV and 25%, with differences under 50% off and 85% right in sign). RPBE met it. Trends between faces are barely tested. No measured case had a halogen, a precursor or a large ligand, or was on Mo or a silicide.", "Against 9 binding energies of H, O and small molecules on Ru, Rh and Ir, derived from measurements, the mean absolute error was 0.33 eV (29% of the mean size) in rev-vdW-DF2, 0.49 (43%) in r²SCAN+rVV10, 0.33 (29%) in optB88-vdW and 0.29 (25%) in RPBE. In rev-vdW-DF2, all of them were too strong. RPBE's error is mostly that of NH₃ and two alkanes, which it binds too weakly or not at all. In rev-vdW-DF2, 7 differences between them of over 0.2 eV (0.61 on average) were 25% off, and 100% had the right sign. So rev-vdW-DF2 missed our pass mark (0.2 eV and 25%, with differences under 50% off and 85% right in sign). Trends between faces are barely tested. No measured case had a halogen, a precursor or a large ligand, or was on Mo or a compound."], "this_network": {"fragments": 82, "steps": {"with a saddle": 111, "with no saddle on their lowest proposed path": 1, "with an estimated top": 6, "dropped, since a fragment of theirs falls apart by itself": 1}, "layers": 15}, "how_steps_are_given": "Each functional's list is the reaction energy and the barrier (electronic, in eV), and log10 of the rate constant per second at 200, 300 and 400 °C. All are for the bare face, and count from reactants that lie apart, so crowding changes them. A rate is the constant times each reactant's coverage, and a landing's is for one site at its dose's pressure. The bonds and the prefactor are rev-vdW-DF2's, and the prefactor goes with the electronic barrier at 300 °C. The lists of fastest steps rank only scissions, chosen transfers and desorption, and not additions or most other reverse steps, which may be faster.", "cycle": {"simulation": "rev-vdW-DF2's at 400 °C", "outcome": "the cycles deposit an excess of the co-reactant's metal, with solid C favoured; the co-reactant by itself, from the clean face, goes on depositing its own metal", "route": "A closed route for one unit of film, which doesn't run at any useful rate. It's pieced together from the commonest steps in any of that simulation's cycles, with a preference for taking up a co-reactant and for ordinary by-products.", "net": {"reaction": "TaCp(CO)4(g) + 3 Al(CH3)3(g) + 28/11 H2(g) → Al3Ta(s) + CpH(g) + 27/22 C2H4(g) + 4 CO(g) + 72/11 CH4(g)", "electronic energy, and free energy at 200, 300 and 400 °C with each gas at 1 bar, in eV": {"rev-vdW-DF2": [-0.37, -3.36, -4.02, -4.65], "r²SCAN+rVV10": [-0.57, -3.56, -4.22, -4.85], "optB88-vdW": [0.09, -2.9, -3.57, -4.2], "RPBE": [-1.21, -4.2, -4.87, -5.5]}, "agreement": "The functionals agree on the sign at 300 °C, where they differ by up to 1.30 eV, or 31% of its mean size.", "by_other_methods": {"about": "Enthalpy at 298 K, partly from measurement. The gases and the solid's free atoms are in each method, in Gaussians, with rev-vdW-DF2's vibrations. The atoms condense by their elements' measured enthalpies of sublimation (CRC Handbook, 2000), and a compound forms from its elements in rev-vdW-DF2. It has no spin–orbit coupling, whose lowering of a heavy atom would put deposition further downhill. No rate or simulation uses it. Against the tabulated enthalpies of 12 reductions of gaseous halides and oxides by H₂, the mean absolute error was 0.46 eV (20% of the mean size) in ωB97M-V, 0.55 (23%) in ωB97M(2) and 0.35 (15%) in CCSD(T). So ωB97M-V missed our pass mark (0.5 eV and 15%). On the 26 reactions by which the slabs' methods were checked, the mean absolute error was 0.72 eV (21% of the mean size) in ωB97M-V, 0.85 (25%) in ωB97M(2) and 0.32 (9.4%) in CCSD(T). On the 3 that burn ligands, the mean absolute error was 1.68 eV (2.7% of the mean size) in ωB97M-V, 1.68 (2.7%) in ωB97M(2) and 0.32 (2.1%) in CCSD(T) (on the 1 that gave a value). No scored case had Rh or Ir.", "enthalpy_at_25_°C_eV": {"CCSD(T)": -1.54, "ωB97M-V": -1.49, "ωB97M(2)": -0.75}}}, "doses": [{"dose": "TaCp(CO)4", "sum": "TaCp(CO)4(g) + 56/11 Ta(Cp)* + 3 Al* + 9/11 CHCC* → Al3Ta(s) + 56/11 Ta(cyclo[CCHCHCHCH])* + CpH(g) + 27/22 C2H4(g) + 4 CO(g)", "steps": [{"step": "TaCp(CO)4(g) → TaCp(CO)4*", "rev-vdW-DF2": [-0.85, 0.0, 3.6, 3.6, 3.6], "r²SCAN+rVV10": [-0.93, 0.0, 3.6, 3.6, 3.6], "optB88-vdW": [-0.89, 0.0, 3.6, 3.6, 3.6], "RPBE": [1.12, 1.12, -14.2, -12.0, -10.4]}, {"step": "TaCp(CO)4* → Ta(CO)4* + (Cp)*", "rev-vdW-DF2": [-1.1, 0.75, 6.0, 7.3, 8.3], "r²SCAN+rVV10": [-1.06, 0.91, 4.3, 5.9, 7.1], "optB88-vdW": [-1.07, 0.64, 7.3, 8.3, 9.1], "RPBE": [-1.45, 0.57, 8.0, 9.0, 9.6], "bonds_at_the_saddle": "Ta–C 2.61 Å", "log10_prefactor": 13.9}, {"step": "Ta(CO)4* → Ta(CO)3* + CO*", "rev-vdW-DF2": [0.18, 0.49, 7.9, 8.9, 9.5], "r²SCAN+rVV10": [0.28, 0.59, 6.8, 8.0, 8.7], "optB88-vdW": [0.18, 0.49, 7.9, 8.8, 9.5], "RPBE": [-0.08, 0.38, 9.1, 9.8, 10.4], "bonds_at_the_saddle": "Ta–C 2.32 Å", "log10_prefactor": 13.1}, {"step": "Ta(Cp)* → Ta(cyclo[CCHCHCHCH])* + H*", "times": "56/11", "rev-vdW-DF2": [0.81, 1.74, -4.2, -1.2, 0.8], "r²SCAN+rVV10": [0.97, 1.92, -6.0, -2.8, -0.5], "optB88-vdW": [0.79, 1.8, -4.7, -1.7, 0.4], "RPBE": [1.0, 1.95, -6.4, -3.0, -0.7], "bonds_at_the_saddle": "C–H 1.58 Å", "log10_prefactor": 14.1}, {"step": "Ta(CO)3* → Ta(CO)2* + CO*", "rev-vdW-DF2": [0.88, 1.48, -2.8, -0.1, 1.8], "r²SCAN+rVV10": [1.07, 1.56, -3.7, -0.8, 1.2], "optB88-vdW": [0.9, 1.52, -3.2, -0.4, 1.5], "RPBE": [1.03, 1.57, -3.8, -0.9, 1.1], "bonds_at_the_saddle": "Ta–C 3.12 Å", "log10_prefactor": 12.9}, {"step": "(Cp)* + H* → CpH*", "rev-vdW-DF2": [0.12, 0.69, 5.7, 7.0, 7.9], "r²SCAN+rVV10": [0.15, 0.69, 5.8, 7.0, 7.9], "optB88-vdW": [0.12, 0.79, 4.7, 6.1, 7.1], "RPBE": [0.13, 0.79, 4.7, 6.1, 7.2], "bonds_at_the_saddle": "C–H 1.41 Å", "log10_prefactor": 13.1}, {"step": "CpH* → CpH(g)", "rev-vdW-DF2": [0.91, 0.91, 8.3, 9.8, 10.9], "r²SCAN+rVV10": [0.89, 0.89, 8.5, 10.0, 11.0], "optB88-vdW": [0.96, 0.96, 7.7, 9.4, 10.5], "RPBE": [0.06, 0.06, 13.0, 13.1, 13.1], "log10_prefactor": 17.8}, {"step": "Ta(CO)2* → Ta(CO)* + CO*", "rev-vdW-DF2": [0.92, 1.43, -2.5, 0.2, 2.0], "r²SCAN+rVV10": [1.0, 1.53, -3.5, -0.7, 1.3], "optB88-vdW": [0.98, 1.43, -2.4, 0.2, 2.1], "RPBE": [1.22, 1.44, -2.5, 0.1, 2.0], "bonds_at_the_saddle": "Ta–C 3.31 Å", "log10_prefactor": 12.8}, {"step": "CHCC* → C2* + CH*", "times": "9/11", "rev-vdW-DF2": [1.35, 2.01, -7.5, -3.8, -1.3], "r²SCAN+rVV10": [1.54, 2.09, -8.3, -4.5, -1.9], "optB88-vdW": [1.29, 1.98, -7.2, -3.6, -1.1], "RPBE": [1.46, 2.07, -8.1, -4.4, -1.7], "bonds_at_the_saddle": "C–C 1.85 Å", "log10_prefactor": 13.8}, {"step": "Ta(CO)* → Ta* + CO*", "rev-vdW-DF2": [1.26, 1.64, -3.4, -0.3, 1.8], "r²SCAN+rVV10": [1.44, 1.82, -5.3, -1.9, 0.5], "optB88-vdW": [1.28, 1.6, -3.0, 0.0, 2.1], "RPBE": [1.19, 1.45, -1.3, 1.4, 3.3], "bonds_at_the_saddle": "Ta–C 3.27 Å", "log10_prefactor": 14.1}, {"step": "C2* + H* → CHC*", "times": "9/11", "rev-vdW-DF2": [-0.76, 0.2, 10.8, 11.2, 11.5], "r²SCAN+rVV10": [-0.9, 0.15, 11.3, 11.7, 11.9], "optB88-vdW": [-0.74, 0.2, 10.9, 11.3, 11.5], "RPBE": [-0.83, 0.22, 10.6, 11.1, 11.4], "bonds_at_the_saddle": "C–H 1.82 Å", "log10_prefactor": 13.0}, {"step": "CHC* + H* → CH2C*", "times": "9/11", "rev-vdW-DF2": [-0.8, 0.48, 8.2, 9.1, 9.7], "r²SCAN+rVV10": [-0.82, 0.52, 7.7, 8.7, 9.3], "optB88-vdW": [-0.8, 0.49, 8.0, 8.9, 9.6], "RPBE": [-0.76, 0.57, 7.2, 8.3, 9.0], "bonds_at_the_saddle": "C–H 1.86 Å", "log10_prefactor": 13.3}, {"step": "CH2C* + H* → CH2CH*", "times": "9/11", "rev-vdW-DF2": [-0.37, 0.38, 9.2, 9.9, 10.4], "r²SCAN+rVV10": [-0.43, 0.36, 9.4, 10.1, 10.6], "optB88-vdW": [-0.37, 0.45, 8.5, 9.3, 9.9], "RPBE": [-0.64, 0.36, 9.5, 10.1, 10.6], "bonds_at_the_saddle": "C–H 1.65 Å", "log10_prefactor": 13.3}, {"step": "CO* → CO(g)", "times": "4", "rev-vdW-DF2": [0.96, 0.96, 6.3, 7.9, 9.0], "r²SCAN+rVV10": [0.94, 0.94, 6.5, 8.1, 9.2], "optB88-vdW": [0.9, 0.9, 6.9, 8.4, 9.5], "RPBE": [0.51, 0.51, 11.1, 11.9, 12.4], "log10_prefactor": 16.4}, {"step": "2 CH* → C2H2*", "times": "9/22", "rev-vdW-DF2": [-0.13, 0.72, 5.7, 7.0, 7.9], "r²SCAN+rVV10": [-0.2, 0.7, 5.9, 7.2, 8.1], "optB88-vdW": [-0.04, 0.8, 4.8, 6.3, 7.3], "RPBE": [-0.25, 0.72, 5.7, 7.0, 8.0], "bonds_at_the_saddle": "C–C 2.04 Å", "log10_prefactor": 13.3}, {"step": "C2H2* + H* → CH2CH*", "times": "9/22", "rev-vdW-DF2": [-0.57, 0.4, 8.8, 9.6, 10.1], "r²SCAN+rVV10": [-0.63, 0.39, 8.9, 9.6, 10.1], "optB88-vdW": [-0.59, 0.47, 8.1, 9.0, 9.6], "RPBE": [-0.79, 0.44, 8.3, 9.2, 9.7], "bonds_at_the_saddle": "C–H 1.62 Å", "log10_prefactor": 13.1}, {"step": "CH2CH* + H* → C2H4*", "times": "27/22", "rev-vdW-DF2": [-0.54, 0.43, 8.1, 8.9, 9.4], "r²SCAN+rVV10": [-0.49, 0.44, 8.0, 8.8, 9.3], "optB88-vdW": [-0.56, 0.48, 7.5, 8.4, 9.0], "RPBE": [-0.6, 0.54, 6.9, 7.9, 8.6], "bonds_at_the_saddle": "C–H 1.53 Å", "log10_prefactor": 12.6}, {"step": "C2H4* → C2H4(g)", "times": "27/22", "rev-vdW-DF2": [0.63, 0.63, 10.1, 11.2, 11.9], "r²SCAN+rVV10": [0.6, 0.6, 10.4, 11.4, 12.1], "optB88-vdW": [0.68, 0.68, 9.6, 10.7, 11.5], "RPBE": [0.16, 0.16, 13.0, 13.1, 13.1], "log10_prefactor": 16.7}, {"step": "Ta* → Ta(s)", "reaction_energy_eV": {"rev-vdW-DF2": -2.2, "r²SCAN+rVV10": -2.41, "optB88-vdW": -2.14, "RPBE": -2.03}}, {"step": "1/3 Ta(s) + Al* → 1/3 Al3Ta(s)", "times": "3", "reaction_energy_eV": {"rev-vdW-DF2": -0.67, "r²SCAN+rVV10": -0.83, "optB88-vdW": -0.65, "RPBE": -0.67}}]}, {"dose": "Al(CH3)3", "sum": "3 Al(CH3)3(g) → 3 Al* + 9/11 CHCC* + 72/11 CH4(g)", "steps": [{"step": "Al(CH3)3(g) → Al(CH3)3*", "times": "3", "rev-vdW-DF2": [-1.18, 0.0, 5.0, 4.9, 4.9], "r²SCAN+rVV10": [-1.39, 0.0, 5.0, 4.9, 4.9], "optB88-vdW": [-1.12, 0.0, 5.0, 4.9, 4.9], "RPBE": [-0.26, 0.0, 1.8, 1.5, 1.3]}, {"step": "Al(CH3)3* → Al(CH3)2* + CH3*", "times": "3", "rev-vdW-DF2": [0.18, 0.31, 9.4, 10.0, 10.4], "r²SCAN+rVV10": [0.34, 0.38, 8.7, 9.4, 9.8], "optB88-vdW": [0.12, 0.29, 9.6, 10.2, 10.5], "RPBE": [0.01, 0.27, 9.8, 10.3, 10.7], "bonds_at_the_saddle": "Al–C 3.39 Å", "log10_prefactor": 12.7}, {"step": "Al(CH3)2* → Al(CH3)* + CH3*", "times": "3", "note": "Its lowest proposed path had no saddle. Any further barrier is the height of a pose on that path over the lowest one.", "rev-vdW-DF2": [0.3, 0.3, 11.1, 11.7, 12.2], "r²SCAN+rVV10": [0.37, 0.37, 10.3, 11.1, 11.7], "optB88-vdW": [0.3, 0.3, 11.0, 11.7, 12.1], "RPBE": [0.17, 0.17, 12.4, 12.7, 12.9], "log10_prefactor": 14.3}, {"step": "Al(CH3)* → Al* + CH3*", "times": "3", "rev-vdW-DF2": [-0.06, 0.55, 6.1, 7.0, 7.7], "r²SCAN+rVV10": [0.07, 0.65, 5.0, 6.2, 7.0], "optB88-vdW": [-0.09, 0.56, 6.0, 7.0, 7.7], "RPBE": [-0.04, 0.62, 5.3, 6.4, 7.2], "bonds_at_the_saddle": "Al–C 2.16 Å", "log10_prefactor": 11.9}, {"step": "CH3* → CH2* + H*", "times": "27/11", "rev-vdW-DF2": [0.58, 1.52, -2.6, 0.0, 1.8], "r²SCAN+rVV10": [0.62, 1.48, -2.1, 0.3, 2.1], "optB88-vdW": [0.56, 1.65, -4.0, -1.2, 0.8], "RPBE": [0.72, 1.81, -5.6, -2.6, -0.4], "bonds_at_the_saddle": "C–H 1.67 Å", "log10_prefactor": 13.3}, {"step": "CH2* → CH* + H*", "times": "27/11", "rev-vdW-DF2": [0.64, 0.91, 4.9, 6.4, 7.4], "r²SCAN+rVV10": [0.69, 0.93, 4.8, 6.3, 7.4], "optB88-vdW": [0.64, 0.97, 4.3, 5.9, 7.0], "RPBE": [0.8, 1.09, 3.0, 4.8, 6.1], "bonds_at_the_saddle": "C–H 1.81 Å", "log10_prefactor": 14.4}, {"step": "2 CH* → C2H2*", "times": "9/11", "values": "as above"}, {"step": "C2H2* → CHC* + H*", "times": "9/11", "rev-vdW-DF2": [0.6, 1.23, 1.8, 3.8, 5.3], "r²SCAN+rVV10": [0.62, 1.29, 1.2, 3.3, 4.8], "optB88-vdW": [0.59, 1.28, 1.2, 3.4, 4.9], "RPBE": [0.6, 1.29, 1.1, 3.3, 4.8], "bonds_at_the_saddle": "C–H 1.62 Å", "log10_prefactor": 14.6}, {"step": "CHC* → C2* + H*", "times": "9/11", "rev-vdW-DF2": [0.76, 0.96, 4.4, 6.0, 7.1], "r²SCAN+rVV10": [0.9, 1.05, 3.4, 5.2, 6.4], "optB88-vdW": [0.74, 0.93, 4.7, 6.2, 7.3], "RPBE": [0.83, 1.05, 3.5, 5.2, 6.5], "bonds_at_the_saddle": "C–H 1.82 Å", "log10_prefactor": 14.4}, {"step": "C2* + CH* → CHCC*", "times": "9/11", "rev-vdW-DF2": [-1.35, 0.65, 5.8, 7.1, 7.9], "r²SCAN+rVV10": [-1.54, 0.54, 7.0, 8.0, 8.7], "optB88-vdW": [-1.29, 0.69, 5.5, 6.8, 7.7], "RPBE": [-1.46, 0.61, 6.3, 7.4, 8.3], "bonds_at_the_saddle": "C–C 1.85 Å", "log10_prefactor": 12.8}, {"step": "CH3* + H* → CH4*", "times": "72/11", "rev-vdW-DF2": [-0.53, 1.15, 0.7, 2.9, 4.4], "r²SCAN+rVV10": [-0.6, 1.15, 0.7, 2.9, 4.4], "optB88-vdW": [-0.49, 1.23, -0.1, 2.2, 3.8], "RPBE": [-0.67, 1.16, 0.6, 2.8, 4.3], "bonds_at_the_saddle": "C–H 1.61 Å", "log10_prefactor": 13.0}, {"step": "CH4* → CH4(g)", "times": "72/11", "rev-vdW-DF2": [0.13, 0.13, 11.4, 11.4, 11.5], "r²SCAN+rVV10": [0.14, 0.14, 11.4, 11.4, 11.4], "optB88-vdW": [0.17, 0.17, 11.1, 11.2, 11.2], "RPBE": [-0.05, 0.0, 13.0, 13.0, 12.8], "log10_prefactor": 12.6}]}, {"dose": "H2", "sum": "56/11 Ta(cyclo[CCHCHCHCH])* + 28/11 H2(g) → 56/11 Ta(Cp)*", "steps": [{"step": "H2(g) → H2*", "times": "28/11", "rev-vdW-DF2": [-0.06, 0.0, 5.8, 5.7, 5.7], "r²SCAN+rVV10": [-0.05, 0.0, 5.8, 5.7, 5.7], "optB88-vdW": [-0.07, 0.0, 5.8, 5.7, 5.7], "RPBE": [0.01, 0.01, 5.8, 5.7, 5.7]}, {"step": "H2* → 2 H*", "times": "28/11", "rev-vdW-DF2": [0.18, 1.0, 0.3, 1.9, 3.0], "r²SCAN+rVV10": [0.15, 1.01, 0.1, 1.8, 3.0], "optB88-vdW": [0.17, 1.03, -0.1, 1.6, 2.8], "RPBE": [0.28, 1.08, -0.6, 1.2, 2.5], "bonds_at_the_saddle": "H–H 1.22 Å", "log10_prefactor": 10.7}, {"step": "Ta(cyclo[CCHCHCHCH])* + H* → Ta(Cp)*", "times": "56/11", "rev-vdW-DF2": [-0.81, 0.94, 3.4, 5.2, 6.4], "r²SCAN+rVV10": [-0.97, 0.95, 3.3, 5.0, 6.3], "optB88-vdW": [-0.79, 1.01, 2.6, 4.5, 5.8], "RPBE": [-1.0, 0.95, 3.3, 5.0, 6.3], "bonds_at_the_saddle": "C–H 1.58 Å", "log10_prefactor": 13.4}]}]}, "competing_reactions": {"fastest_steps_of_each_reactant_and_ligand": {"TaCp(CO)4*": [{"step": "TaCp(CO)4* → TaCp(CO)4(g)", "rev-vdW-DF2": [0.85, 0.85, 9.7, 11.2, 12.3], "r²SCAN+rVV10": [0.93, 0.93, 8.9, 10.6, 11.7], "optB88-vdW": [0.89, 0.89, 9.3, 10.9, 12.0], "RPBE": [-1.12, 0.0, 13.0, 13.1, 13.1], "log10_prefactor": 18.7}, {"step": "TaCp(CO)4* → TaCp(CO)3* + CO*", "rev-vdW-DF2": [-1.1, 0.27, 8.8, 9.3, 9.6], "r²SCAN+rVV10": [-1.11, 0.28, 8.7, 9.2, 9.5], "optB88-vdW": [-1.07, 0.21, 9.4, 9.8, 10.0], "RPBE": [-1.16, 0.24, 9.1, 9.5, 9.8], "bonds_at_the_saddle": "Ta–C 3.09 Å", "log10_prefactor": 11.7}, {"step": "TaCp(CO)4* → Ta(CO)4* + (Cp)*", "values": "as above"}], "Al(CH3)3*": [{"step": "Al(CH3)3* → Al(CH3)2* + CH3*", "values": "as above"}, {"step": "Al(CH3)3* → Al(CH3)3(g)", "rev-vdW-DF2": [1.18, 1.18, 6.5, 8.5, 9.9], "r²SCAN+rVV10": [1.39, 1.39, 4.2, 6.6, 8.3], "optB88-vdW": [1.12, 1.12, 7.0, 9.0, 10.3], "RPBE": [0.26, 0.26, 13.0, 13.1, 13.1], "log10_prefactor": 18.8}], "H2*": [{"step": "H2* → H2(g)", "rev-vdW-DF2": [0.06, 0.06, 11.6, 11.5, 11.5], "r²SCAN+rVV10": [0.05, 0.05, 11.6, 11.5, 11.5], "optB88-vdW": [0.07, 0.07, 11.5, 11.4, 11.4], "RPBE": [-0.01, 0.0, 12.3, 12.1, 12.0], "log10_prefactor": 12.0}, {"step": "H2* → 2 H*", "values": "as above"}], "(Cp)*": [{"step": "(Cp)* → cyclo[CCHCHCHCH]* + H*", "rev-vdW-DF2": [0.9, 1.55, -2.2, 0.4, 2.2], "r²SCAN+rVV10": [0.96, 1.54, -2.1, 0.5, 2.3], "optB88-vdW": [0.85, 1.66, -3.4, -0.6, 1.4], "RPBE": [0.92, 1.75, -4.3, -1.4, 0.7], "bonds_at_the_saddle": "C–H 1.59 Å", "log10_prefactor": 14.0}], "CO*": [{"step": "CO* → CO(g)", "values": "as above"}, {"step": "CO* → C* + O*", "rev-vdW-DF2": [-0.78, 0.78, 4.2, 5.5, 6.5], "r²SCAN+rVV10": [-0.87, 0.84, 3.4, 4.9, 6.0], "optB88-vdW": [-0.95, 0.67, 5.3, 6.5, 7.3], "RPBE": [-0.39, 1.1, 0.7, 2.7, 4.0], "bonds_at_the_saddle": "C–O 1.84 Å", "log10_prefactor": 12.3}], "CH3*": [{"step": "CH3* → CH2* + H*", "values": "as above"}, {"step": "CH3* → CH3(g)", "rev-vdW-DF2": [2.13, 2.13, -6.2, -2.5, 0.1], "r²SCAN+rVV10": [1.94, 1.94, -4.2, -0.8, 1.5], "optB88-vdW": [2.14, 2.14, -6.3, -2.6, 0.0], "RPBE": [1.8, 1.8, -2.7, 0.4, 2.6], "log10_prefactor": 16.2}]}, "the_precursor_alone": {"about": "One dose and purge of the precursor on the clean face at 400 °C, in rev-vdW-DF2's simulation.", "gases_given_off_less_taken_up_per_nm2": {"CO(g)": 12, "TaCp(CO)4(g)": -2.9, "H2(g)": 0.4, "CpH(g)": 0.028}, "left_on_each_nm2": {"Ta(Cp)*": 2.0, "Ta(cyclo[CCHCHCHCH])*": 0.84, "Al*": 0.29}, "one_of_its_routes": "TaCp(CO)4(g) → Ta(Cp)* + 4 CO(g)", "steps": [{"step": "TaCp(CO)4(g) → TaCp(CO)4*", "values": "as above"}, {"step": "TaCp(CO)4* → TaCp(CO)3* + CO*", "values": "as above"}, {"step": "TaCp(CO)3* → TaCp(CO)2* + CO*", "rev-vdW-DF2": [-0.15, 1.15, 1.1, 3.2, 4.7], "r²SCAN+rVV10": [-0.13, 1.31, -0.6, 1.9, 3.6], "optB88-vdW": [-0.07, 1.18, 0.8, 3.0, 4.6], "RPBE": [-0.27, 0.95, 3.3, 5.0, 6.3], "bonds_at_the_saddle": "Ta–C 2.27 Å", "log10_prefactor": 13.4}, {"step": "TaCp(CO)2* → TaCp(CO)* + CO*", "rev-vdW-DF2": [0.16, 0.55, 7.2, 8.2, 8.9], "r²SCAN+rVV10": [0.23, 0.57, 6.9, 8.0, 8.7], "optB88-vdW": [0.23, 0.6, 6.7, 7.8, 8.5], "RPBE": [0.3, 0.73, 5.3, 6.6, 7.6], "bonds_at_the_saddle": "Ta–C 2.52 Å", "log10_prefactor": 13.0}, {"step": "TaCp(CO)* → Ta(Cp)* + CO*", "rev-vdW-DF2": [1.15, 1.67, -4.4, -1.3, 0.9], "r²SCAN+rVV10": [1.24, 1.86, -6.3, -2.9, -0.4], "optB88-vdW": [1.17, 1.68, -4.4, -1.3, 0.9], "RPBE": [0.85, 1.67, -4.3, -1.2, 1.0], "bonds_at_the_saddle": "Ta–O 2.76 Å", "log10_prefactor": 13.5}, {"step": "CO* → CO(g)", "times": "4", "values": "as above"}]}, "by_thermodynamics": {"about": "Each reactant's most favourable overall reaction by itself or with the film, whatever its rate, among the calculated solids and this network's gases, by rev-vdW-DF2's free energy at 300 °C.", "TaCp(CO)4": {"reaction": "40/13 Al3Ta(s) + TaCp(CO)4(g) → 4/3 Al2O3(s) + 1.641 Al4C3(s) + 53/13 TaC(s) + 5/2 H2(g)", "electronic energy, and free energy at 200, 300 and 400 °C with each gas at 1 bar, in eV": {"rev-vdW-DF2": [-19.37, -19.75, -19.68, -19.61], "r²SCAN+rVV10": [-20.83, -21.21, -21.14, -21.07], "optB88-vdW": [-20.74, -21.12, -21.04, -20.98], "RPBE": [-13.21, -13.59, -13.51, -13.45]}, "agreement": "The functionals agree on the sign at 300 °C, where they differ by up to 7.63 eV, or 40% of its mean size."}, "Al(CH3)3": {"reaction": "9/13 Al3Ta(s) + Al(CH3)3(g) → 10/13 Al4C3(s) + 9/13 TaC(s) + 9/2 H2(g)", "electronic energy, and free energy at 200, 300 and 400 °C with each gas at 1 bar, in eV": {"rev-vdW-DF2": [-0.05, -2.27, -2.56, -2.87], "r²SCAN+rVV10": [0.1, -2.12, -2.41, -2.71], "optB88-vdW": [-0.29, -2.51, -2.8, -3.1], "RPBE": [1.38, -0.84, -1.13, -1.44]}, "agreement": "The functionals agree on the sign at 300 °C, where they differ by up to 1.67 eV, or 75% of its mean size."}, "H2": "none"}, "decomposition_in_the_gas": {"method": "Single points in Gaussian bases in our DFT code, on PBE0-D3(BJ) structures, for the single steps that a search with the learned potential OrbMol-v2 found likeliest. Saddles have transition-state theory's rates, and bonds that break without one a ceiling, from rejoining at every collision. The rates are for 10 Pa of the vapour in 100 Pa of N2, and are forward ones alone, so less is lost where the products rejoin. Surfaces, chains and routes of several steps aren't counted, and can be far faster. Against 5 measured rates of silanes' and aluminium alkyls' eliminations at high pressure, the rates were off by a mean factor of 18.1 in ωB97M-V, 19.8 in PBE0-D3(BJ) and 86.0 in r²SCAN-D4. As free-energy barriers, in ωB97M-V, 8 differences between them of over 0.2 eV (0.68 on average) were 29% off, and 100% had the right sign. So ωB97M-V missed our pass mark (tenfold, with differences under 50% off and 85% right in sign). No transition metal's rate was checked, nor the slowing at low pressure. These rates aren't in the simulation.", "TaCp(CO)4": {"fastest_at_400_°C": "TaCp(CO)4 → TaCp(CO)3 + CO", "doubts": ["Some of these results are doubtful; see the notes after them."], "log10 of a ceiling on the calculated channels' forward rate per second at 200, 300 and 400 °C": {"ωB97M-V": [-0.8, 2.6, 4.9], "PBE0-D3(BJ)": [-5.3, -1.1, 1.8], "r²SCAN-D4": [-6.6, -2.2, 0.9], "ωB97M(2)": [-4.7, -0.6, 2.2], "CCSD(T)": [-3.4, 0.5, 3.1]}, "notes_on_the_results": {"doubts": ["The fastest channel, TaCp(CO)4 → TaCp(CO)3 + CO, needs a change of spin, so its real rate may be lower by many powers of ten."]}}, "Al(CH3)3": {"fastest_at_400_°C": "Al(CH3)3 → Al(CH3)2 + CH3", "log10 of a ceiling on the calculated channels' forward rate per second at 200, 300 and 400 °C": {"ωB97M-V": [-21.6, -14.8, -9.9], "PBE0-D3(BJ)": [-18.9, -12.6, -8.1], "r²SCAN-D4": [-17.6, -11.4, -7.1], "ωB97M(2)": [-21.1, -14.3, -9.6], "CCSD(T)": [-20.3, -13.7, -9.0]}}, "H2": {"fastest_at_400_°C": "H2 → 2 H", "log10 of a ceiling on the calculated channels' forward rate per second at 200, 300 and 400 °C": {"ωB97M-V": [-39.8, -31.6, -25.8], "PBE0-D3(BJ)": [-38.0, -30.1, -24.5], "r²SCAN-D4": [-39.4, -31.3, -25.6], "ωB97M(2)": [-39.8, -31.6, -25.8], "CCSD(T)": [-40.2, -31.9, -26.1]}}}}, "simulated_growth": {"about": "Simulated every 25 °C. Growth is the metal's atoms a nm² in the last cycle, and counts from 0.15. It's unlimited, as in chemical vapour deposition, if it's over 30 or if a dose of the precursor by itself still deposits over a quarter as much after 200 to 1,900 s of it, on the shared steps, which lack any traps or routes that this cycle's add. That deposit may then still be changing, by tenfold or more. What one reactant deposits otherwise is named at about that share, and etching is a net loss of the metal. Such rates assume an endless supply of gas. Self-limited growth needn't be saturated, since the cycle may clear the residues that stop a reactant by itself. A window is where growth is self-limited, the metal's share of the deposit is within 9 at.% of the film's, the precursor doesn't go on depositing with its residues, and no foreign solid is named. One is named only if it's favoured at the end of every dose (in unlimited growth, of the precursor's), among the elements and the incomplete set of compounds, nearly all binary, that were calculated. The face also has to hold over one atom a nm² of each of its foreign elements, even if only in whole ligands, so a solid may be favoured within a window too. Of several, the one that gains most for each of its atoms is named, though another may be more stable. All four functionals put every checked deposition from a halide, a carbonyl or RuO4 too far uphill, by about half of its enthalpy's mean size, so a lack of growth, or etching, may be false even where they agree.", "doubt": "The precursor's carbon has no sink in the model's main runs, so any that stays shuts the face, and limits the growth by assumption. A lack of deposition by the precursor alone, or a window's upper end, is therefore no sign that it's stable. In the other limit, if its carbon can also become graphite with no barrier, which may be too easy, the precursor alone first goes on depositing at 550 °C in rev-vdW-DF2. Only bare C atoms and chains become graphite, so any other fragments can jam the face, and delay that by over 100 K.", "rev-vdW-DF2": {"outcomes": {"50 to 300 °C": "no growth of Al3Ta, with solid TaC favoured", "325 °C": "no growth of Al3Ta, with solid C favoured", "350 °C": "no growth of Al3Ta, with solid C favoured; the co-reactant by itself, from the clean face, goes on depositing its own metal", "375 to 650 °C": "the cycles deposit an excess of the co-reactant's metal, with solid C favoured; the co-reactant by itself, from the clean face, goes on depositing its own metal"}, "°C": [100, 150, 200, 250, 300, 350, 400], "Ta in a cycle": [0, 0, 0, 0, 0, 0, 0], "Al in a cycle": [0, 0, 0, 0, 0, 0.29, 3.4], "Ta from the precursor alone, with no sink for its carbon": [0, 0, 0, 0, 0, 0, 0], "Ta from the precursor alone, if its residues can form solids, and its carbon graphite, with no barrier": [0, 0, 0, 0, 0, 0, 0], "atoms from Al(CH3)3 alone, in one dose after a long exposure of the clean face": [0, 0, -0.035, 0.0095, 0, 0.36, 3.6], "still_changing_in_the_last_cycle": "500 °C", "C left in broken ligands by its first dose": [0.007, 0.0086, 0.0077, 0.019, 0.21, 1.6, 4.2], "at_350_°C_where_the_cycles_give_no_growth": {"left_on_each_nm2": {"Al*": 17, "Ta(cyclo[CCHCHCHCH])*": 2.7, "Ta(Cp)*": 0.16, "CHCC*": 0.15}, "most_limiting_step": "The face is still slowly filling with C, of which the doses remove less than they bring."}}, "r²SCAN+rVV10": {"outcomes": {"50 to 150 °C": "no growth of Al3Ta, with solid TaC favoured", "175 to 225 °C": "no growth of Al3Ta, with solid C favoured", "250 °C": "no growth of Al3Ta, with solid Al2O3 favoured", "275 °C": "no growth of Al3Ta, with solid Al2O3 favoured; the co-reactant by itself, from the clean face, goes on depositing its own metal", "300 °C": "no growth of Al3Ta, with solid C favoured; the co-reactant by itself, from the clean face, goes on depositing its own metal", "325 to 650 °C": "the cycles deposit an excess of the co-reactant's metal, with solid C favoured; the co-reactant by itself, from the clean face, goes on depositing its own metal"}, "°C": [100, 150, 200, 250, 300, 350, 400], "Ta in a cycle": [0, 0, 0, 0, 0, 0, 0], "Al in a cycle": [0, 0, 0, 0, 0.75, 8.6, 69], "Ta from the precursor alone, with no sink for its carbon": [0, 0, 0, 0, 0, 0, 0], "Ta from the precursor alone, if its residues can form solids, and its carbon graphite, with no barrier": [0, 0, 0, 0, 0, 0, 0], "atoms from Al(CH3)3 alone, in one dose after a long exposure of the clean face": [0, 0, -0.0063, 0.041, 0.77, 8.7, 69], "still_changing_in_the_last_cycle": "500 and 600 °C", "C left in broken ligands by its first dose": [0, 0, 0, 0, 0.0079, 0.048, 0.46], "at_300_°C_where_the_cycles_give_no_growth": {"left_on_each_nm2": {"Al*": 14, "Ta(Cp)*": 2.2, "Ta(cyclo[CCHCHCHCH])*": 0.64, "CHCC*": 0.13}, "most_limiting_step": "TaCp(CO)3* → Ta(CO)3* + (Cp)*, in the dose and purge of TaCp(CO)4. Its barrier on the bare face is 1.66 eV. Made ten times faster both ways, it raises the growth a few cycles later from 1.2e-07 to 7.1e-07, the most of 35 tried that pile up no residue. Over the last 20 of 200 more cycles the mean growth is 7.2e-07 with that haste, and 1.2e-07 without."}}, "optB88-vdW": {"outcomes": {"50 to 300 °C": "no growth of Al3Ta, with solid TaC favoured", "325 °C": "no growth of Al3Ta, with solid C favoured", "350 to 375 °C": "no growth of Al3Ta, with solid Al4C3 favoured; the co-reactant by itself, from the clean face, goes on depositing its own metal", "400 to 425 °C": "the cycles deposit an excess of the co-reactant's metal, with solid Al4C3 favoured; the co-reactant by itself, from the clean face, goes on depositing its own metal", "450 to 650 °C": "the cycles deposit an excess of the co-reactant's metal, with solid C favoured; the co-reactant by itself, from the clean face, goes on depositing its own metal"}, "°C": [100, 150, 200, 250, 300, 350, 400], "Ta in a cycle": [0, 0, 0, 0, 0, 0, 0], "Al in a cycle": [0, 0, 0, 0, 0, 0.24, 2.7], "Ta from the precursor alone, with no sink for its carbon": [0, 0, 0, 0, 0, 0, 0], "Ta from the precursor alone, if its residues can form solids, and its carbon graphite, with no barrier": [0, 0, 0, 0, 0, 0, 0], "atoms from Al(CH3)3 alone, in one dose after a long exposure of the clean face": [0, 0, 0, -0.035, 0, 0.28, 2.8], "still_changing_in_the_last_cycle": "475 to 525 °C", "C left in broken ligands by its first dose": [0.039, 0.04, 0.023, 0.024, 0.18, 1.6, 4.3], "at_375_°C_where_the_cycles_give_no_growth": {"left_on_each_nm2": {"Al*": 17, "Ta(cyclo[CCHCHCHCH])*": 2.6, "Ta(Cp)*": 0.21, "CHCC*": 0.08}, "most_limiting_step": "The face is still slowly filling with C, of which the doses remove less than they bring."}}, "RPBE": {"outcomes": {"50 to 275 °C": "no growth of Al3Ta", "300 to 325 °C": "no growth of Al3Ta; the co-reactant by itself, from the clean face, goes on depositing its own metal", "350 to 650 °C": "the cycles deposit an excess of the co-reactant's metal; the co-reactant by itself, from the clean face, goes on depositing its own metal"}, "°C": [100, 150, 200, 250, 300, 350, 400], "Ta in a cycle": [0, 0, 0, 0, 0, 0, 0], "Al in a cycle": [0, 0, 0, 0, 0.27, 2.9, 9.9], "Ta from the precursor alone, with no sink for its carbon": [0, 0, 0, 0, 0, 0, 0], "Ta from the precursor alone, if its residues can form solids, and its carbon graphite, with no barrier": [0, 0, 0, 0, 0, 0, 0], "atoms from Al(CH3)3 alone, in one dose after a long exposure of the clean face": [0, 0, 0, 0, 0.27, 2.9, 9.9], "C left in broken ligands by its first dose": [0, 0, 0, 0, 0, 0, 0], "at_325_°C_where_the_cycles_give_no_growth": {"left_on_each_nm2": {"Al*": 15}}}, "rev-vdW-DF2, if every adsorbate crowds every other": {"50 to 275 °C": "no growth of Al3Ta, with solid TaC favoured", "300 to 350 °C": "no growth of Al3Ta, with solid C favoured", "375 to 475 °C": "the cycles deposit an excess of the co-reactant's metal, with solid C favoured", "500 to 650 °C": "the cycles deposit an excess of the co-reactant's metal, with solid C favoured; the co-reactant by itself, from the clean face, goes on depositing its own metal"}}, "one_simulated_cycle": {"about": "Cycle 100 of rev-vdW-DF2's simulation at 400 °C, on each nm². Only the largest amounts are given.", "doses": [{"dose": "TaCp(CO)4", "gases_given_off_less_taken_up": {}, "left_after_its_purge": {"Al*": 17, "Ta(cyclo[CCHCHCHCH])*": 2.3, "Ta(Cp)*": 0.55, "CCC*": 0.22, "CHCC*": 0.15}, "change_in_solids": {}}, {"dose": "Al(CH3)3", "gases_given_off_less_taken_up": {"CH3(g)": 11, "Al(CH3)3(g)": -4.3, "AlH(CH3)2(g)": 0.96, "C2H2(g)": 0.096}, "left_after_its_purge": {"Al*": 17, "Ta(cyclo[CCHCHCHCH])*": 2.9, "CCC*": 0.22, "CHCC*": 0.16}, "change_in_solids": {"Al(s)": 3.3}}, {"dose": "H2", "gases_given_off_less_taken_up": {"H2(g)": -0.28}, "left_after_its_purge": {"Al*": 17, "Ta(cyclo[CCHCHCHCH])*": 2.3, "Ta(Cp)*": 0.55, "CCC*": 0.22, "CHCC*": 0.16}, "change_in_solids": {}}], "atoms_still_piling_up_in_each_cycle": {"C": 0.01}}, "simulated_window_up_to_400_°C": {"rev-vdW-DF2": "none", "r²SCAN+rVV10": "none", "optB88-vdW": "none", "RPBE": "none", "agreement": "No functional has one.", "rev-vdW-DF2, if every adsorbate crowds every other": "none"}}